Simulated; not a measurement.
{"formula": "Ba3Al2Sn3", "space_group": "Cmcm", "property": "relaxed structure and formation energy", "method": {"name": "r²SCAN", "program": "dft", "known_error": "On alloys and other crystals with few anions or none in our tests, it missed measured formation enthalpies by 0.05 eV per atom and volumes by 1.5% on average. Its competing phases and elements may have used any of our builds. Put on one zero, their energies agreed within 0.13 meV per atom in nine of ten, but about one magnetic run in fifty ended in another state."}, "notes": ["A learned potential took the relaxation's first steps, and DFT finished it. No distortion of lower symmetry was looked for, except any that an order of spins or orbitals brings, so the crystal may be unstable against one.", "The values with spin–orbit coupling rest on a further run, with no atom moved. All the others leave it out.", "The hull is built from a list of measured and predicted phases of these elements, in the same method. Most of those were relaxed by a learned potential and then loosely by DFT, which in a few left the potential's cell as it was.", "The states at the Fermi level are averaged over about 0.1 eV.", "A label such as Ba1 counts that element's sites, in the structure's order.", "The formation energy is relative to bcc Ba, fcc Al and grey Sn.", "Our list of phases has no other structure of this formula, so none was compared.", "r²SCAN puts grey tin, the reference for Sn, about 0.1 eV per atom too far below white tin, the metal (against the real difference in Mehl et al., arXiv:2010.07168). So a metal's formation energy can be about 0.1 eV too high for each Sn atom, as our fit to measured intermetallics also finds, with a wide scatter. That changes its energy above the hull only where elemental Sn is a competing phase."], "structure": {"cell": {"a": 4.905, "b": 13.201, "c": 16.386}, "sites": [["Ba", "4c", 0, 0.1495, 0.25], ["Ba", "8f", 0, 0.431, 0.1037], ["Al", "8f", 0, 0.264, 0.6], ["Sn", "4c", 0, 0.8486, 0.25], ["Sn", "8f", 0, 0.1505, 0.0452]], "relaxed_in": "r²SCAN", "before_relaxation": {"source": "a calculated one from the Alexandria database", "space_group": "Cmcm", "cell": {"a": 4.932, "b": 13.117, "c": 16.475}, "sites": [["Ba", "4c", 0, 0.1471, 0.25], ["Ba", "8f", 0, 0.4308, 0.1052], ["Al", "8f", 0, 0.2664, 0.6017], ["Sn", "4c", 0, 0.8503, 0.25], ["Sn", "8f", 0, 0.1489, 0.0435]]}}, "values": {"formation_energy_eV_per_atom": -0.609, "energy_above_hull_meV_per_atom": 35, "cohesive_energy_eV_per_atom": 3.49, "band_gap_eV": 0.0, "states_at_fermi_level_per_eV_per_atom": 0.26, "unenhanced_sommerfeld_coefficient_mJ_per_K2_per_mol_of_atoms": 0.61, "density_g_per_cm3": 5.15, "volume_Å3_per_atom": 33.16, "magnetic_order": "none", "formation_energy_with_spin_orbit_eV_per_atom": -0.611, "band_gap_with_spin_orbit_eV": 0.0, "states_at_fermi_level_with_spin_orbit_per_eV_per_atom": 0.26, "dimensions_of_bonding": 3, "is_polar": false, "nearest_neighbours_Å": {"Al–Sn": 2.81, "Ba–Sn": 3.36, "Ba–Al": 3.56}, "neighbours": {"Ba1": "5 Sn (2 at 3.36, 2 at 3.60 and 1 at 3.97 Å), 4 Al at 3.65 Å and 6 Ba (2 at 4.42 and 4 at 4.48 Å)", "Ba2": "4 Al (2 at 3.56, 1 at 4.00 and 1 at 4.03 Å), 7 Sn at 3.60 to 3.92 Å and 4 Ba (1 at 3.85, 1 at 4.42 and 2 at 4.48 Å)", "Al": "4 Sn (1 at 2.81, 2 at 2.85 and 1 at 2.87 Å) and 6 Ba at 3.56 to 4.03 Å", "Sn1": "2 Al at 2.87 Å (118° apart) and 7 Ba (6 at 3.60 and 1 at 3.97 Å)", "Sn2": "3 Al (1 at 2.81 and 2 at 2.85 Å), 6 Ba at 3.36 to 3.92 Å and 2 Sn at 3.89 Å"}, "lowest_mixture_of_other_formulas": [{"formula": "BaSn", "space_group": "Cmcm", "share_of_atoms": 0.417, "formation_energy_eV_per_atom": -0.846, "structure_is_from": "the Materials Project"}, {"formula": "Ba3Al2Sn4", "space_group": "C2/m", "share_of_atoms": 0.375, "formation_energy_eV_per_atom": -0.622, "structure_is_from": "OQMD"}, {"formula": "BaAl4", "space_group": "I4/mmm", "share_of_atoms": 0.208, "formation_energy_eV_per_atom": -0.28, "structure_is_from": "the Materials Project"}], "energy_above_that_mixture_meV_per_atom": 35}, "notes_on_the_results": {"notes": ["No moments survive from a start with parallel spins.", "It has no gap, as the valence and conduction bands overlap, by at least 0.38 eV.", "With spin–orbit coupling it has no gap, as the valence and conduction bands overlap by at least 0.36 eV. Without it there is none, as they overlap by at least 0.38 eV. The two overlaps come from different k-points, so a change in them needn't all be the coupling's."]}, "run_times": {"relaxation_and_ground_state": ["The learned potential PET-MAD, first guess at the structure, which DFT may not use (16 atoms): 11 s on 4 vCPUs (AMD EPYC).", "r²SCAN single point, 2 runs (16 atoms): 18 s (80 k-points, light settings) and 33 s (24 k-points, spin-polarised) on 4 vCPUs (AMD EPYC).", "r²SCAN single point, 2 runs (16 atoms): 12 s (80 k-points, spin-polarised, light settings) and 13 s (160 k-points) on 16 vCPUs (AMD EPYC).", "r²SCAN relaxation (16 atoms, 96 k-points, 7 steps): 26 s on 16 vCPUs (AMD EPYC).", "r²SCAN single point with band energies, 3 runs (16 atoms, 96 k-points): from 11 s (bands at 32 k-points) to 25 s (bands at 118 k-points) on 16 vCPUs (AMD EPYC), summing to 48 s.", "r²SCAN single point with density of states (16 atoms, 54 k-points, 432-point k-mesh for the density of states): 17 s on 16 vCPUs (AMD EPYC).", "r²SCAN+SOC single point with density of states (16 atoms, 54 k-points, 432-point k-mesh for the density of states): 54 s on 16 vCPUs (AMD EPYC).", "r²SCAN+SOC single point with band energies (16 atoms, 54 k-points, bands at 13 k-points): 27 s on 16 vCPUs (AMD EPYC).", "Together these used 57 vCPU-minutes."]}}